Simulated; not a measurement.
{"material": "amorphous Dy₁O₀.₉₁N₀.₃₉ on GaN", "family": "amorphous insulators on GaN and silicon carbide", "design": {"channel": "GaN", "host": "Dy", "guest": null, "share": 0.3, "nitrogen": 0.3}, "what": "one periodic stack of partly crystallised Dy₁O₀.₉₁N₀.₃₉ and GaN(0001), with two interfaces", "formula": "Dy46Ga120H18N140O48", "method": "Quenched from the melt with the learned potential PET-MAD, and partly relaxed in r²SCAN (our DFT code) with the channel's inner planes held. The barriers use this stack's line-up, HSE06 edges for the channel, and dielectric-dependent PBE0 edges for the vibrating glass. The channel is two mirrored halves, whose backs are capped with hydrogen and face each other across a gap.", "check_against_measurements": {"summary": "Barriers for holes were compared with 18 photoemission values from three groups, mostly of simple oxides on GaN. A change of insulator within one group's values was 0.63 eV off, against 1.03 eV for predicting no change, but among the metal oxides alone it was hardly better than predicting no change. Barriers for electrons failed the same check (1.6 eV off, no better than no change), and oxynitrides, the interface's own dipole and the other properties are unchecked.", "properties": {"barrier for holes": {"bar": "missed, with an error in a change of 0.63 eV, where 0.5 was allowed and predicting no change gives 1.03", "least_change_taken_as_resolved": "0.65 eV"}}, "failed": {"barrier for electrons": "an error in a change of 1.63 eV, against a bar of 0.50 and 1.60 for predicting no change"}}, "known_limit": "Against 12 measured cases on GaN and SiC, ten of this method's conduction edges were within about 0.8 eV, as often high as low. MgO's was about 3 eV too low, and that of an oxide of Al and Ti 1.5 eV too high. So a change in the barrier for electrons between insulators was no better than predicting none. Where our DFT code holds a lanthanide's 4f shell in the core, it uses pslibrary's PAW files with an added f projector. That projector was set by agreement with VASP, so a repeat in VASP isn't wholly independent.", "caveats": ["The learned potential treated Dy as Y. DFT has Dy with its 4f shell in the core, so the edges leave out any 4f levels.", "By our own rule, a cell is partly crystallised if its cations' strongest Bragg peak is over half a perfect crystal's. Glassy ones have 0.15 to 0.4 of it, and some lie between.", "The hybrid's gaps of these glasses can miss those of real films by about 2 eV either way. Silica's is 9.9 eV against a measured 8.9 (Afanas'ev and Stesmans, 2000), and MgO's barriers on GaN are 2.3 eV for holes and 0.1 for electrons, against a measured 1.2 and 2.8 (Supardan and colleagues, 2019)."], "quench_ps": 13.8, "partly_crystallised": true, "strongest_bragg_peak_of_the_cations": 0.527, "barriers_ev": {"electrons": 0.732, "holes": -0.662}, "r2scan_gap_at_one_k_point_ev": 0.997, "largest_force_left_ev_angstrom": 0.182, "structure_from_learned_potential": {"lattice_angstrom": [[9.567, 5.524, 0.0], [-9.567, 5.524, 0.0], [0.0, 0.0, 47.943]], "sites_fractional": [["Ga", 0.0045, 0.5011, 0.5846], ["Ga", 0.1729, 0.8373, 0.5858], ["Ga", 0.9954, 0.9947, 0.5867], ["Ga", 0.1652, 0.3307, 0.5757], ["Ga", 0.3271, 0.6595, 0.5857], ["Ga", 0.3328, 0.1771, 0.5861], ["Ga", 0.5093, 0.5081, 0.5869], ["Ga", 0.6675, 0.8525, 0.5891], ["Ga", 0.5069, 0.002, 0.5803], ["Ga", 0.6627, 0.3218, 0.5881], ["Ga", 0.8341, 0.6676, 0.5788], ["Ga", 0.8489, 0.1713, 0.5882], ["N", 0.1683, 0.6699, 0.5715], ["N", 0.3394, 0.0094, 0.573], ["N", 0.161, 0.1599, 0.5708], ["N", 0.3376, 0.4985, 0.5717], ["N", 0.4933, 0.8277, 0.5715], ["N", 0.5042, 0.3384, 0.5727], ["N", 0.671, 0.6797, 0.5731], ["N", 0.8362, 0.0024, 0.5721], ["N", 0.6782, 0.1659, 0.5716], ["N", 0.8305, 0.4962, 0.5733], ["N", 0.0044, 0.8334, 0.5717], ["N", 0.0012, 0.3361, 0.5695], ["Ga", 0.1672, 0.6673, 0.531], ["Ga", 0.3336, 0.0013, 0.531], ["Ga", 0.1658, 0.1632, 0.5299], ["Ga", 0.3362, 0.5021, 0.5302], ["Ga", 0.4997, 0.8318, 0.5307], ["Ga", 0.501, 0.3342, 0.5318], ["Ga", 0.6657, 0.6691, 0.5312], ["Ga", 0.8333, 0.0005, 0.5318], ["Ga", 0.6697, 0.1678, 0.5309], ["Ga", 0.8325, 0.4977, 0.531], ["Ga", 0.002, 0.835, 0.5305], ["Ga", 0.9973, 0.3328, 0.5294], ["N", 0.0, 0.5, 0.5177], ["N", 0.1667, 0.8333, 0.5177], ["N", 0.0, 0.0, 0.5177], ["N", 0.1667, 0.3333, 0.5177], ["N", 0.3333, 0.6667, 0.5177], ["N", 0.3333, 0.1667, 0.5177], ["N", 0.5, 0.5, 0.5177], ["N", 0.6667, 0.8333, 0.5177], ["N", 0.5, 0.0, 0.5177], ["N", 0.6667, 0.3333, 0.5177], ["N", 0.8333, 0.6667, 0.5177], ["N", 0.8333, 0.1667, 0.5177], ["Ga", 0.0, 0.5, 0.4769], ["Ga", 0.1667, 0.8333, 0.4769], ["Ga", 0.0, 0.0, 0.4769], ["Ga", 0.1667, 0.3333, 0.4769], ["Ga", 0.3333, 0.6667, 0.4769], ["Ga", 0.3333, 0.1667, 0.4769], ["Ga", 0.5, 0.5, 0.4769], ["Ga", 0.6667, 0.8333, 0.4769], ["Ga", 0.5, 0.0, 0.4769], ["Ga", 0.6667, 0.3333, 0.4769], ["Ga", 0.8333, 0.6667, 0.4769], ["Ga", 0.8333, 0.1667, 0.4769], ["N", 0.1667, 0.6667, 0.4635], ["N", 0.3333, 1.0, 0.4635], ["N", 0.1667, 0.1667, 0.4635], ["N", 0.3333, 0.5, 0.4635], ["N", 0.5, 0.8333, 0.4635], ["N", 0.5, 0.3333, 0.4635], ["N", 0.6667, 0.6667, 0.4635], ["N", 0.8333, 1.0, 0.4635], ["N", 0.6667, 0.1667, 0.4635], ["N", 0.8333, 0.5, 0.4635], ["N", 0.0, 0.8333, 0.4635], ["N", 1.0, 0.3333, 0.4635], ["Ga", 0.1667, 0.6667, 0.4227], ["Ga", 0.3333, 1.0, 0.4227], ["Ga", 0.1667, 0.1667, 0.4227], ["Ga", 0.3333, 0.5, 0.4227], ["Ga", 0.5, 0.8333, 0.4227], ["Ga", 0.5, 0.3333, 0.4227], ["Ga", 0.6667, 0.6667, 0.4227], ["Ga", 0.8333, 1.0, 0.4227], ["Ga", 0.6667, 0.1667, 0.4227], ["Ga", 0.8333, 0.5, 0.4227], ["Ga", 0.0, 0.8333, 0.4227], ["Ga", 1.0, 0.3333, 0.4227], ["N", 0.0, 0.5, 0.4094], ["N", 0.1667, 0.8333, 0.4094], ["N", 0.0, 0.0, 0.4094], ["N", 0.1667, 0.3333, 0.4094], ["N", 0.3333, 0.6667, 0.4094], ["N", 0.3333, 0.1667, 0.4094], ["N", 0.5, 0.5, 0.4094], ["N", 0.6667, 0.8333, 0.4094], ["N", 0.5, 0.0, 0.4094], ["N", 0.6667, 0.3333, 0.4094], ["N", 0.8333, 0.6667, 0.4094], ["N", 0.8333, 0.1667, 0.4094], ["Ga", 0.0, 0.5, 0.3685], ["Ga", 0.1667, 0.8333, 0.3685], ["Ga", 0.0, 0.0, 0.3685], ["Ga", 0.1667, 0.3333, 0.3685], ["Ga", 0.3333, 0.6667, 0.3685], ["Ga", 0.3333, 0.1667, 0.3685], ["Ga", 0.5, 0.5, 0.3685], ["Ga", 0.6667, 0.8333, 0.3685], ["Ga", 0.5, 0.0, 0.3685], ["Ga", 0.6667, 0.3333, 0.3685], ["Ga", 0.8333, 0.6667, 0.3685], ["Ga", 0.8333, 0.1667, 0.3685], ["N", 0.1667, 0.6667, 0.3552], ["N", 0.3333, 1.0, 0.3552], ["N", 0.1667, 0.1667, 0.3552], ["N", 0.3333, 0.5, 0.3552], ["N", 0.5, 0.8333, 0.3552], ["N", 0.5, 0.3333, 0.3552], ["N", 0.6667, 0.6667, 0.3552], ["N", 0.8333, 1.0, 0.3552], ["N", 0.6667, 0.1667, 0.3552], ["N", 0.8333, 0.5, 0.3552], ["N", 0.0, 0.8333, 0.3552], ["N", 1.0, 0.3333, 0.3552], ["H", 0.3333, 1.0, 0.3339], ["H", 0.1667, 0.1667, 0.3339], ["H", 0.3333, 0.5, 0.3339], ["H", 0.5, 0.8333, 0.3339], ["H", 0.6667, 0.6667, 0.3339], ["H", 0.6667, 0.1667, 0.3339], ["H", 0.8333, 0.5, 0.3339], ["H", 0.0, 0.8333, 0.3339], ["H", 1.0, 0.3333, 0.3339], ["Ga", 0.9914, 0.4888, 0.9978], ["Ga", 0.1744, 0.8574, 0.9995], ["Ga", 0.9845, 0.9971, 0.9979], ["Ga", 0.1807, 0.336, 0.0012], ["Ga", 0.3194, 0.6673, 0.9991], ["Ga", 0.329, 0.1508, 0.9999], ["Ga", 0.5122, 0.5226, 0.9987], ["Ga", 0.6568, 0.8121, 0.9988], ["Ga", 0.5154, 0.0029, 0.999], ["Ga", 0.6559, 0.341, 0.9961], ["Ga", 0.8572, 0.6713, 0.9965], ["Ga", 0.8325, 0.1682, 0.0097], ["N", 0.1542, 0.6688, 0.0116], ["N", 0.3488, 0.0012, 0.0153], ["N", 0.1637, 0.16, 0.0122], ["N", 0.338, 0.5104, 0.0131], ["N", 0.496, 0.8258, 0.0123], ["N", 0.4879, 0.3355, 0.0117], ["N", 0.6855, 0.6675, 0.0145], ["N", 0.8184, 0.9916, 0.0144], ["N", 0.6689, 0.1794, 0.0139], ["N", 0.8305, 0.4951, 0.0119], ["N", 0.0047, 0.8441, 0.0135], ["N", 0.0089, 0.333, 0.014], ["Ga", 0.1648, 0.6674, 0.0532], ["Ga", 0.3349, 0.9998, 0.0551], ["Ga", 0.1662, 0.1649, 0.0537], ["Ga", 0.3354, 0.5025, 0.0541], ["Ga", 0.4996, 0.8324, 0.0536], ["Ga", 0.4986, 0.3339, 0.0531], ["Ga", 0.6697, 0.6665, 0.0543], ["Ga", 0.8318, 0.996, 0.0552], ["Ga", 0.6637, 0.1685, 0.0549], ["Ga", 0.8322, 0.4996, 0.053], ["Ga", 0.9998, 0.8337, 0.0538], ["Ga", 0.0036, 0.3365, 0.0553], ["N", 0.0, 0.5, 0.0675], ["N", 0.1667, 0.8333, 0.0675], ["N", 0.0, 0.0, 0.0675], ["N", 0.1667, 0.3333, 0.0675], ["N", 0.3333, 0.6667, 0.0675], ["N", 0.3333, 0.1667, 0.0675], ["N", 0.5, 0.5, 0.0675], ["N", 0.6667, 0.8333, 0.0675], ["N", 0.5, 0.0, 0.0675], ["N", 0.6667, 0.3333, 0.0675], ["N", 0.8333, 0.6667, 0.0675], ["N", 0.8333, 0.1667, 0.0675], ["Ga", 0.0, 0.5, 0.1083], ["Ga", 0.1667, 0.8333, 0.1083], ["Ga", 0.0, 0.0, 0.1083], ["Ga", 0.1667, 0.3333, 0.1083], ["Ga", 0.3333, 0.6667, 0.1083], ["Ga", 0.3333, 0.1667, 0.1083], ["Ga", 0.5, 0.5, 0.1083], ["Ga", 0.6667, 0.8333, 0.1083], ["Ga", 0.5, 0.0, 0.1083], ["Ga", 0.6667, 0.3333, 0.1083], ["Ga", 0.8333, 0.6667, 0.1083], ["Ga", 0.8333, 0.1667, 0.1083], ["N", 0.1667, 0.6667, 0.1217], ["N", 0.3333, 1.0, 0.1217], ["N", 0.1667, 0.1667, 0.1217], ["N", 0.3333, 0.5, 0.1217], ["N", 0.5, 0.8333, 0.1217], ["N", 0.5, 0.3333, 0.1217], ["N", 0.6667, 0.6667, 0.1217], ["N", 0.8333, 1.0, 0.1217], ["N", 0.6667, 0.1667, 0.1217], ["N", 0.8333, 0.5, 0.1217], ["N", 0.0, 0.8333, 0.1217], ["N", 1.0, 0.3333, 0.1217], ["Ga", 0.1667, 0.6667, 0.1625], ["Ga", 0.3333, 1.0, 0.1625], ["Ga", 0.1667, 0.1667, 0.1625], ["Ga", 0.3333, 0.5, 0.1625], ["Ga", 0.5, 0.8333, 0.1625], ["Ga", 0.5, 0.3333, 0.1625], ["Ga", 0.6667, 0.6667, 0.1625], ["Ga", 0.8333, 1.0, 0.1625], ["Ga", 0.6667, 0.1667, 0.1625], ["Ga", 0.8333, 0.5, 0.1625], ["Ga", 0.0, 0.8333, 0.1625], ["Ga", 1.0, 0.3333, 0.1625], ["N", 0.0, 0.5, 0.1759], ["N", 0.1667, 0.8333, 0.1759], ["N", 0.0, 0.0, 0.1759], ["N", 0.1667, 0.3333, 0.1759], ["N", 0.3333, 0.6667, 0.1759], ["N", 0.3333, 0.1667, 0.1759], ["N", 0.5, 0.5, 0.1759], ["N", 0.6667, 0.8333, 0.1759], ["N", 0.5, 0.0, 0.1759], ["N", 0.6667, 0.3333, 0.1759], ["N", 0.8333, 0.6667, 0.1759], ["N", 0.8333, 0.1667, 0.1759], ["Ga", 0.0, 0.5, 0.2167], ["Ga", 0.1667, 0.8333, 0.2167], ["Ga", 0.0, 0.0, 0.2167], ["Ga", 0.1667, 0.3333, 0.2167], ["Ga", 0.3333, 0.6667, 0.2167], ["Ga", 0.3333, 0.1667, 0.2167], ["Ga", 0.5, 0.5, 0.2167], ["Ga", 0.6667, 0.8333, 0.2167], ["Ga", 0.5, 0.0, 0.2167], ["Ga", 0.6667, 0.3333, 0.2167], ["Ga", 0.8333, 0.6667, 0.2167], ["Ga", 0.8333, 0.1667, 0.2167], ["N", 0.1667, 0.6667, 0.23], ["N", 0.3333, 1.0, 0.23], ["N", 0.1667, 0.1667, 0.23], ["N", 0.3333, 0.5, 0.23], ["N", 0.5, 0.8333, 0.23], ["N", 0.5, 0.3333, 0.23], ["N", 0.6667, 0.6667, 0.23], ["N", 0.8333, 1.0, 0.23], ["N", 0.6667, 0.1667, 0.23], ["N", 0.8333, 0.5, 0.23], ["N", 0.0, 0.8333, 0.23], ["N", 1.0, 0.3333, 0.23], ["H", 0.3333, 1.0, 0.2513], ["H", 0.1667, 0.1667, 0.2513], ["H", 0.3333, 0.5, 0.2513], ["H", 0.5, 0.8333, 0.2513], ["H", 0.6667, 0.6667, 0.2513], ["H", 0.6667, 0.1667, 0.2513], ["H", 0.8333, 0.5, 0.2513], ["H", 0.0, 0.8333, 0.2513], ["H", 1.0, 0.3333, 0.2513], ["O", 0.068, 0.1493, 0.6731], ["O", 0.9458, 0.6265, 0.7843], ["O", 0.8248, 0.8528, 0.6875], ["N", 0.2416, 0.6902, 0.7257], ["O", 0.5245, 0.6737, 0.6885], ["Dy", 0.1573, 0.6674, 0.6493], ["O", 0.0437, 0.5517, 0.9062], ["Dy", 0.8816, 0.0694, 0.8237], ["O", 0.2705, 0.6719, 0.9596], ["O", 0.7188, 0.5827, 0.9112], ["N", 0.6368, 0.2633, 0.6253], ["O", 0.6783, 0.4145, 0.6789], ["O", 0.9396, 0.6055, 0.6556], ["Dy", 0.9406, 0.0565, 0.8873], ["O", 0.2961, 0.2113, 0.6224], ["O", 0.6698, 0.9641, 0.8029], ["Dy", 0.0983, 0.1756, 0.7665], ["Dy", 0.852, 0.0187, 0.6532], ["Dy", 0.2936, 0.6796, 0.8803], ["O", 0.5373, 0.5388, 0.6247], ["O", 0.3894, 0.8367, 0.6666], ["O", 0.1876, 0.3269, 0.728], ["N", 0.2486, 0.0023, 0.9631], ["Dy", 0.1332, 0.7092, 0.8142], ["O", 0.0498, 0.8213, 0.8373], ["Dy", 0.6487, 0.2843, 0.7159], ["O", 0.3605, 0.2558, 0.9171], ["Dy", 0.1483, 0.4538, 0.9357], ["Dy", 0.8737, 0.7062, 0.8665], ["O", 0.4905, 0.3417, 0.7357], ["Dy", 0.3104, 0.3093, 0.8755], ["O", 0.1032, 0.4466, 0.6766], ["O", 0.1918, 0.852, 0.6237], ["N", 0.102, 0.167, 0.853], ["O", 0.3368, 0.5403, 0.9067], ["N", 0.9341, 0.6886, 0.9584], ["Dy", 0.3117, 0.5408, 0.7077], ["Dy", 0.4975, 0.3419, 0.6483], ["O", 0.9806, 0.9631, 0.6243], ["O", 0.4027, 0.1329, 0.6706], ["O", 0.0008, 0.9943, 0.7967], ["Dy", 0.8434, 0.3699, 0.65], ["N", 0.813, 0.468, 0.8436], ["Dy", 0.8512, 0.7556, 0.7938], ["Dy", 0.1873, 0.0598, 0.8271], ["N", 0.3269, 0.9113, 0.7951], ["N", 0.3061, 0.2617, 0.7909], ["O", 0.6938, 0.2046, 0.9132], ["Dy", 0.5564, 0.0553, 0.6517], ["Dy", 0.611, 0.0078, 0.8865], ["O", 0.1505, 0.5686, 0.7822], ["O", 0.4005, 0.6011, 0.799], ["Dy", 0.1714, 0.0109, 0.6493], ["Dy", 0.6524, 0.8034, 0.7236], ["Dy", 0.8205, 0.7976, 0.9368], ["O", 0.4817, 0.8298, 0.8535], ["O", 0.9527, 0.403, 0.9611], ["Dy", 0.3945, 0.1264, 0.7686], ["Dy", 0.1693, 0.7956, 0.938], ["O", 0.3428, 0.3832, 0.6739], ["O", 0.9653, 0.874, 0.8997], ["Dy", 0.4914, 0.1357, 0.9374], ["N", 0.5798, 0.0162, 0.9619], ["N", 0.3737, 0.8718, 0.9103], ["N", 0.9566, 0.2539, 0.7957], ["N", 0.5765, 0.6659, 0.9636], ["O", 0.9288, 0.6757, 0.7186], ["O", 0.1846, 0.0642, 0.7409], ["O", 0.477, 0.4872, 0.8532], ["O", 0.5694, 0.917, 0.7445], ["Dy", 0.021, 0.5753, 0.7432], ["O", 0.899, 0.0724, 0.7367], ["Dy", 0.1589, 0.1441, 0.9449], ["Dy", 0.7424, 0.1005, 0.7638], ["O", 0.7846, 0.805, 0.84], ["Dy", 0.9838, 0.9008, 0.7222], ["Dy", 0.5552, 0.6879, 0.8322], ["O", 0.0271, 0.4842, 0.6212], ["Dy", 0.8141, 0.6417, 0.6819], ["N", 0.1399, 0.5438, 0.8452], ["Dy", 0.1833, 0.4315, 0.8116], ["Dy", 0.9377, 0.3986, 0.868], ["Dy", 0.8269, 0.479, 0.9356], ["Dy", 0.3221, 0.8983, 0.7053], ["O", 0.4615, 0.0893, 0.7278], ["N", 0.6444, 0.9135, 0.6255], ["N", 0.937, 0.0109, 0.9601], ["Dy", 0.516, 0.4747, 0.9342], ["O", 0.812, 0.1355, 0.8622], ["Dy", 0.4914, 0.8042, 0.9415], ["N", 0.8504, 0.3338, 0.7384], ["O", 0.3054, 0.6177, 0.6235], ["Dy", 0.3052, 0.2252, 0.7081], ["Dy", 0.5009, 0.7068, 0.6465], ["Dy", 0.5739, 0.3719, 0.8303], ["Dy", 0.5162, 0.0114, 0.8204], ["O", 0.2316, 0.3496, 0.9632], ["O", 0.4601, 0.6216, 0.743], ["Dy", 0.4717, 0.472, 0.7706], ["O", 0.9347, 0.2052, 0.6232], ["N", 0.6137, 0.356, 0.9573], ["Dy", 0.8038, 0.1176, 0.944], ["N", 0.614, 0.2221, 0.7954], ["O", 0.3933, 0.1883, 0.8504], ["N", 0.7153, 0.9344, 0.9143], ["O", 0.1401, 0.9088, 0.6891], ["O", 0.6386, 0.5658, 0.802], ["Dy", 0.1598, 0.3357, 0.6469], ["Dy", 0.9592, 0.2513, 0.7081], ["Dy", 0.8459, 0.3913, 0.7979], ["O", 0.7992, 0.7858, 0.752], ["O", 0.0402, 0.2311, 0.9165], ["N", 0.7607, 0.1641, 0.6766], ["Dy", 0.3749, 0.7422, 0.7662]]}, "structure_after_r2scan": {"lattice_angstrom": [[9.567, 5.524, 0.0], [-9.567, 5.524, 0.0], [0.0, 0.0, 47.943]], "sites_fractional": [["Ga", 0.0024, 0.4998, 0.5855], ["Ga", 0.1739, 0.8366, 0.5861], ["Ga", 0.9959, 0.9936, 0.5874], ["Ga", 0.1456, 0.3143, 0.5823], ["Ga", 0.3241, 0.654, 0.5865], ["Ga", 0.3348, 0.1736, 0.5863], ["Ga", 0.5048, 0.5066, 0.5875], ["Ga", 0.6682, 0.8516, 0.5886], ["Ga", 0.5079, 0.9972, 0.5821], ["Ga", 0.6636, 0.3236, 0.5886], ["Ga", 0.8334, 0.6679, 0.5797], ["Ga", 0.8506, 0.1697, 0.5861], ["N", 0.1675, 0.6681, 0.5722], ["N", 0.3415, 0.0069, 0.5729], ["N", 0.1623, 0.157, 0.5714], ["N", 0.3263, 0.4876, 0.5735], ["N", 0.4916, 0.8226, 0.5718], ["N", 0.504, 0.3382, 0.5731], ["N", 0.669, 0.6775, 0.5731], ["N", 0.8369, 0.9998, 0.5716], ["N", 0.6762, 0.1641, 0.5723], ["N", 0.8307, 0.4972, 0.5734], ["N", 0.0047, 0.8321, 0.572], ["N", 0.9975, 0.3383, 0.5687], ["Ga", 0.167, 0.6669, 0.5315], ["Ga", 0.3344, 0.0015, 0.5314], ["Ga", 0.166, 0.1647, 0.531], ["Ga", 0.3324, 0.4982, 0.5319], ["Ga", 0.4988, 0.8309, 0.5311], ["Ga", 0.5008, 0.3343, 0.5322], ["Ga", 0.6654, 0.6687, 0.5314], ["Ga", 0.8338, 1.0, 0.5314], ["Ga", 0.6693, 0.1673, 0.5313], ["Ga", 0.8328, 0.4978, 0.5314], ["Ga", 0.0021, 0.835, 0.5309], ["Ga", 0.9991, 0.3338, 0.5295], ["N", 0.0, 0.5, 0.5177], ["N", 0.1667, 0.8333, 0.5177], ["N", 0.0, 0.0, 0.5177], ["N", 0.1667, 0.3333, 0.5177], ["N", 0.3333, 0.6667, 0.5177], ["N", 0.3333, 0.1667, 0.5177], ["N", 0.5, 0.5, 0.5177], ["N", 0.6667, 0.8333, 0.5177], ["N", 0.5, 0.0, 0.5177], ["N", 0.6667, 0.3333, 0.5177], ["N", 0.8333, 0.6667, 0.5177], ["N", 0.8333, 0.1667, 0.5177], ["Ga", 0.0, 0.5, 0.4769], ["Ga", 0.1667, 0.8333, 0.4769], ["Ga", 0.0, 0.0, 0.4769], ["Ga", 0.1667, 0.3333, 0.4769], ["Ga", 0.3333, 0.6667, 0.4769], ["Ga", 0.3333, 0.1667, 0.4769], ["Ga", 0.5, 0.5, 0.4769], ["Ga", 0.6667, 0.8333, 0.4769], ["Ga", 0.5, 0.0, 0.4769], ["Ga", 0.6667, 0.3333, 0.4769], ["Ga", 0.8333, 0.6667, 0.4769], ["Ga", 0.8333, 0.1667, 0.4769], ["N", 0.1667, 0.6667, 0.4635], ["N", 0.3333, 1.0, 0.4635], ["N", 0.1667, 0.1667, 0.4635], ["N", 0.3333, 0.5, 0.4635], ["N", 0.5, 0.8333, 0.4635], ["N", 0.5, 0.3333, 0.4635], ["N", 0.6667, 0.6667, 0.4635], ["N", 0.8333, 1.0, 0.4635], ["N", 0.6667, 0.1667, 0.4635], ["N", 0.8333, 0.5, 0.4635], ["N", 0.0, 0.8333, 0.4635], ["N", 1.0, 0.3333, 0.4635], ["Ga", 0.1667, 0.6667, 0.4227], ["Ga", 0.3333, 1.0, 0.4227], ["Ga", 0.1667, 0.1667, 0.4227], ["Ga", 0.3333, 0.5, 0.4227], ["Ga", 0.5, 0.8333, 0.4227], ["Ga", 0.5, 0.3333, 0.4227], ["Ga", 0.6667, 0.6667, 0.4227], ["Ga", 0.8333, 1.0, 0.4227], ["Ga", 0.6667, 0.1667, 0.4227], ["Ga", 0.8333, 0.5, 0.4227], ["Ga", 0.0, 0.8333, 0.4227], ["Ga", 1.0, 0.3333, 0.4227], ["N", 0.0, 0.5, 0.4094], ["N", 0.1667, 0.8333, 0.4094], ["N", 0.0, 0.0, 0.4094], ["N", 0.1667, 0.3333, 0.4094], ["N", 0.3333, 0.6667, 0.4094], ["N", 0.3333, 0.1667, 0.4094], ["N", 0.5, 0.5, 0.4094], ["N", 0.6667, 0.8333, 0.4094], ["N", 0.5, 0.0, 0.4094], ["N", 0.6667, 0.3333, 0.4094], ["N", 0.8333, 0.6667, 0.4094], ["N", 0.8333, 0.1667, 0.4094], ["Ga", 0.0, 0.5, 0.3685], ["Ga", 0.1667, 0.8333, 0.3685], ["Ga", 0.0, 0.0, 0.3685], ["Ga", 0.1667, 0.3333, 0.3685], ["Ga", 0.3333, 0.6667, 0.3685], ["Ga", 0.3333, 0.1667, 0.3685], ["Ga", 0.5, 0.5, 0.3685], ["Ga", 0.6667, 0.8333, 0.3685], ["Ga", 0.5, 0.0, 0.3685], ["Ga", 0.6667, 0.3333, 0.3685], ["Ga", 0.8333, 0.6667, 0.3685], ["Ga", 0.8333, 0.1667, 0.3685], ["N", 0.1667, 0.6667, 0.3552], ["N", 0.3333, 1.0, 0.3552], ["N", 0.1667, 0.1667, 0.3552], ["N", 0.3333, 0.5, 0.3552], ["N", 0.5, 0.8333, 0.3552], ["N", 0.5, 0.3333, 0.3552], ["N", 0.6667, 0.6667, 0.3552], ["N", 0.8333, 1.0, 0.3552], ["N", 0.6667, 0.1667, 0.3552], ["N", 0.8333, 0.5, 0.3552], ["N", 0.0, 0.8333, 0.3552], ["N", 1.0, 0.3333, 0.3552], ["H", 0.3333, 1.0, 0.3339], ["H", 0.1667, 0.1667, 0.3339], ["H", 0.3333, 0.5, 0.3339], ["H", 0.5, 0.8333, 0.3339], ["H", 0.6667, 0.6667, 0.3339], ["H", 0.6667, 0.1667, 0.3339], ["H", 0.8333, 0.5, 0.3339], ["H", 0.0, 0.8333, 0.3339], ["H", 1.0, 0.3333, 0.3339], ["Ga", 0.9922, 0.4908, 0.9981], ["Ga", 0.1732, 0.8566, 0.0005], ["Ga", 0.9835, 0.9965, 0.9976], ["Ga", 0.1785, 0.3355, 0.0009], ["Ga", 0.3193, 0.6687, 0.9992], ["Ga", 0.327, 0.149, 0.999], ["Ga", 0.5107, 0.522, 0.9981], ["Ga", 0.6546, 0.8113, 0.9981], ["Ga", 0.5144, 0.001, 0.9987], ["Ga", 0.6559, 0.3411, 0.9958], ["Ga", 0.8556, 0.6721, 0.9962], ["Ga", 0.8315, 0.1677, 0.0085], ["N", 0.1541, 0.6693, 0.0121], ["N", 0.3488, 0.0012, 0.0154], ["N", 0.1627, 0.1603, 0.0121], ["N", 0.3363, 0.5098, 0.0128], ["N", 0.4954, 0.825, 0.0127], ["N", 0.4873, 0.3347, 0.0113], ["N", 0.684, 0.6674, 0.0143], ["N", 0.8175, 0.9917, 0.014], ["N", 0.6683, 0.1787, 0.0136], ["N", 0.8304, 0.496, 0.0119], ["N", 0.0033, 0.8437, 0.0136], ["N", 0.0074, 0.3327, 0.0138], ["Ga", 0.1647, 0.6673, 0.0534], ["Ga", 0.3354, 0.0002, 0.0549], ["Ga", 0.1661, 0.1648, 0.0533], ["Ga", 0.3352, 0.5024, 0.0537], ["Ga", 0.4996, 0.8322, 0.0535], ["Ga", 0.498, 0.3338, 0.0526], ["Ga", 0.6697, 0.6667, 0.054], ["Ga", 0.8313, 0.9962, 0.0546], ["Ga", 0.6638, 0.1687, 0.0544], ["Ga", 0.832, 0.4996, 0.0528], ["Ga", 0.9993, 0.8337, 0.0537], ["Ga", 0.0031, 0.3358, 0.0549], ["N", 0.0, 0.5, 0.0675], ["N", 0.1667, 0.8333, 0.0675], ["N", 0.0, 0.0, 0.0675], ["N", 0.1667, 0.3333, 0.0675], ["N", 0.3333, 0.6667, 0.0675], ["N", 0.3333, 0.1667, 0.0675], ["N", 0.5, 0.5, 0.0675], ["N", 0.6667, 0.8333, 0.0675], ["N", 0.5, 0.0, 0.0675], ["N", 0.6667, 0.3333, 0.0675], ["N", 0.8333, 0.6667, 0.0675], ["N", 0.8333, 0.1667, 0.0675], ["Ga", 0.0, 0.5, 0.1083], ["Ga", 0.1667, 0.8333, 0.1083], ["Ga", 0.0, 0.0, 0.1083], ["Ga", 0.1667, 0.3333, 0.1083], ["Ga", 0.3333, 0.6667, 0.1083], ["Ga", 0.3333, 0.1667, 0.1083], ["Ga", 0.5, 0.5, 0.1083], ["Ga", 0.6667, 0.8333, 0.1083], ["Ga", 0.5, 0.0, 0.1083], ["Ga", 0.6667, 0.3333, 0.1083], ["Ga", 0.8333, 0.6667, 0.1083], ["Ga", 0.8333, 0.1667, 0.1083], ["N", 0.1667, 0.6667, 0.1217], ["N", 0.3333, 1.0, 0.1217], ["N", 0.1667, 0.1667, 0.1217], ["N", 0.3333, 0.5, 0.1217], ["N", 0.5, 0.8333, 0.1217], ["N", 0.5, 0.3333, 0.1217], ["N", 0.6667, 0.6667, 0.1217], ["N", 0.8333, 1.0, 0.1217], ["N", 0.6667, 0.1667, 0.1217], ["N", 0.8333, 0.5, 0.1217], ["N", 0.0, 0.8333, 0.1217], ["N", 1.0, 0.3333, 0.1217], ["Ga", 0.1667, 0.6667, 0.1625], ["Ga", 0.3333, 1.0, 0.1625], ["Ga", 0.1667, 0.1667, 0.1625], ["Ga", 0.3333, 0.5, 0.1625], ["Ga", 0.5, 0.8333, 0.1625], ["Ga", 0.5, 0.3333, 0.1625], ["Ga", 0.6667, 0.6667, 0.1625], ["Ga", 0.8333, 1.0, 0.1625], ["Ga", 0.6667, 0.1667, 0.1625], ["Ga", 0.8333, 0.5, 0.1625], ["Ga", 0.0, 0.8333, 0.1625], ["Ga", 1.0, 0.3333, 0.1625], ["N", 0.0, 0.5, 0.1759], ["N", 0.1667, 0.8333, 0.1759], ["N", 0.0, 0.0, 0.1759], ["N", 0.1667, 0.3333, 0.1759], ["N", 0.3333, 0.6667, 0.1759], ["N", 0.3333, 0.1667, 0.1759], ["N", 0.5, 0.5, 0.1759], ["N", 0.6667, 0.8333, 0.1759], ["N", 0.5, 0.0, 0.1759], ["N", 0.6667, 0.3333, 0.1759], ["N", 0.8333, 0.6667, 0.1759], ["N", 0.8333, 0.1667, 0.1759], ["Ga", 0.0, 0.5, 0.2167], ["Ga", 0.1667, 0.8333, 0.2167], ["Ga", 0.0, 0.0, 0.2167], ["Ga", 0.1667, 0.3333, 0.2167], ["Ga", 0.3333, 0.6667, 0.2167], ["Ga", 0.3333, 0.1667, 0.2167], ["Ga", 0.5, 0.5, 0.2167], ["Ga", 0.6667, 0.8333, 0.2167], ["Ga", 0.5, 0.0, 0.2167], ["Ga", 0.6667, 0.3333, 0.2167], ["Ga", 0.8333, 0.6667, 0.2167], ["Ga", 0.8333, 0.1667, 0.2167], ["N", 0.1667, 0.6667, 0.23], ["N", 0.3333, 1.0, 0.23], ["N", 0.1667, 0.1667, 0.23], ["N", 0.3333, 0.5, 0.23], ["N", 0.5, 0.8333, 0.23], ["N", 0.5, 0.3333, 0.23], ["N", 0.6667, 0.6667, 0.23], ["N", 0.8333, 1.0, 0.23], ["N", 0.6667, 0.1667, 0.23], ["N", 0.8333, 0.5, 0.23], ["N", 0.0, 0.8333, 0.23], ["N", 1.0, 0.3333, 0.23], ["H", 0.3333, 1.0, 0.2513], ["H", 0.1667, 0.1667, 0.2513], ["H", 0.3333, 0.5, 0.2513], ["H", 0.5, 0.8333, 0.2513], ["H", 0.6667, 0.6667, 0.2513], ["H", 0.6667, 0.1667, 0.2513], ["H", 0.8333, 0.5, 0.2513], ["H", 0.0, 0.8333, 0.2513], ["H", 1.0, 0.3333, 0.2513], ["O", 0.0797, 0.1548, 0.6715], ["O", 0.9346, 0.6295, 0.7813], ["O", 0.8283, 0.8742, 0.6868], ["N", 0.237, 0.6963, 0.7245], ["O", 0.5274, 0.6737, 0.6881], ["Dy", 0.1669, 0.6765, 0.6509], ["O", 0.0353, 0.5467, 0.9051], ["Dy", 0.841, 0.0581, 0.8197], ["O", 0.2695, 0.6791, 0.9605], ["O", 0.7197, 0.5817, 0.9106], ["N", 0.6479, 0.2815, 0.6264], ["O", 0.6896, 0.4444, 0.6777], ["O", 0.9556, 0.6395, 0.6542], ["Dy", 0.9437, 0.0647, 0.8847], ["O", 0.3112, 0.1957, 0.6239], ["O", 0.6364, 0.9703, 0.7986], ["Dy", 0.0715, 0.1821, 0.7663], ["Dy", 0.8658, 0.0318, 0.6527], ["Dy", 0.2824, 0.6934, 0.8801], ["O", 0.5358, 0.5464, 0.6252], ["O", 0.403, 0.8502, 0.6669], ["O", 0.1641, 0.3254, 0.7264], ["N", 0.2491, 0.007, 0.964], ["Dy", 0.1116, 0.7018, 0.813], ["O", 0.0206, 0.8151, 0.8332], ["Dy", 0.6236, 0.3072, 0.7155], ["O", 0.361, 0.2544, 0.9168], ["Dy", 0.1454, 0.456, 0.9343], ["Dy", 0.8567, 0.7064, 0.865], ["O", 0.4583, 0.3335, 0.7357], ["Dy", 0.3283, 0.2736, 0.8719], ["O", 0.1024, 0.4613, 0.6772], ["O", 0.2016, 0.8564, 0.624], ["N", 0.1143, 0.1627, 0.8536], ["O", 0.3439, 0.5867, 0.9098], ["N", 0.9302, 0.6908, 0.9585], ["Dy", 0.3073, 0.542, 0.7079], ["Dy", 0.5006, 0.3521, 0.6496], ["O", 0.9729, 0.9452, 0.6249], ["O", 0.4543, 0.1678, 0.6778], ["O", 0.9752, 0.995, 0.7956], ["Dy", 0.8457, 0.3994, 0.6524], ["N", 0.8141, 0.4784, 0.8413], ["Dy", 0.8379, 0.7528, 0.794], ["Dy", 0.1619, 0.0497, 0.8223], ["N", 0.3021, 0.9145, 0.7949], ["N", 0.279, 0.265, 0.7908], ["O", 0.6879, 0.1937, 0.9126], ["Dy", 0.5747, 0.0772, 0.6518], ["Dy", 0.6086, 0.006, 0.8849], ["O", 0.1349, 0.5643, 0.7809], ["O", 0.387, 0.5978, 0.7993], ["Dy", 0.1662, 0.007, 0.6484], ["Dy", 0.6464, 0.8037, 0.7237], ["Dy", 0.8195, 0.7984, 0.9353], ["O", 0.4707, 0.8295, 0.8533], ["O", 0.9613, 0.417, 0.9612], ["Dy", 0.3746, 0.1364, 0.7682], ["Dy", 0.1749, 0.8038, 0.9394], ["O", 0.3405, 0.3888, 0.6739], ["O", 0.9542, 0.8737, 0.8975], ["Dy", 0.4907, 0.1276, 0.937], ["N", 0.577, 0.0097, 0.9618], ["N", 0.3681, 0.8858, 0.9106], ["N", 0.9483, 0.26, 0.797], ["N", 0.573, 0.6617, 0.9635], ["O", 0.931, 0.6961, 0.7148], ["O", 0.1693, 0.072, 0.7429], ["O", 0.4782, 0.4734, 0.8539], ["O", 0.5317, 0.8988, 0.7382], ["Dy", 0.0137, 0.5897, 0.7406], ["O", 0.864, 0.0735, 0.736], ["Dy", 0.1549, 0.1459, 0.9436], ["Dy", 0.6773, 0.0937, 0.7591], ["O", 0.7613, 0.8019, 0.8389], ["Dy", 0.9776, 0.9091, 0.723], ["Dy", 0.5334, 0.6725, 0.834], ["O", 0.0231, 0.482, 0.6227], ["Dy", 0.8168, 0.6685, 0.6782], ["N", 0.1342, 0.5501, 0.8447], ["Dy", 0.1714, 0.4286, 0.8121], ["Dy", 0.9332, 0.4044, 0.8658], ["Dy", 0.8334, 0.4857, 0.9353], ["Dy", 0.3561, 0.9148, 0.7081], ["O", 0.4947, 0.1039, 0.7346], ["N", 0.6542, 0.9312, 0.624], ["N", 0.9349, 0.0073, 0.9599], ["Dy", 0.5226, 0.4707, 0.9337], ["O", 0.8104, 0.1339, 0.8608], ["Dy", 0.4837, 0.7896, 0.9388], ["N", 0.8345, 0.35, 0.7373], ["O", 0.3061, 0.6199, 0.6251], ["Dy", 0.2699, 0.2112, 0.7056], ["Dy", 0.5062, 0.7229, 0.6469], ["Dy", 0.5871, 0.3774, 0.8274], ["Dy", 0.4856, 0.0202, 0.821], ["O", 0.2228, 0.3475, 0.9626], ["O", 0.4507, 0.6215, 0.7433], ["Dy", 0.4526, 0.4697, 0.7716], ["O", 0.0017, 0.2119, 0.6148], ["N", 0.617, 0.3568, 0.9571], ["Dy", 0.7965, 0.1082, 0.9422], ["N", 0.6026, 0.2266, 0.7934], ["O", 0.4058, 0.1644, 0.8449], ["N", 0.7064, 0.928, 0.9133], ["O", 0.1777, 0.9641, 0.6922], ["O", 0.6246, 0.5643, 0.8016], ["Dy", 0.163, 0.3546, 0.648], ["Dy", 0.9405, 0.2603, 0.7095], ["Dy", 0.8429, 0.3886, 0.792], ["O", 0.7938, 0.7874, 0.7513], ["O", 0.0313, 0.2287, 0.9167], ["N", 0.7852, 0.1802, 0.6715], ["Dy", 0.3587, 0.7353, 0.7666]]}, "definitions": "The barrier for holes is the channel's valence edge less the insulator's, and that for electrons is the insulator's conduction edge less the channel's. By our own rule, the glass's valence edge passes over one filled level for every 20 anions, which in oxides usually puts it 0.2 to 0.7 eV under the highest, and with nitrogen can put it further. Its conduction edge passes over up to as many empty levels that are spread over fewer than ten atoms.", "run_times": ["r²SCAN and HSE06 on the channel's crystal in our DFT code (4 atoms): 11 s on 16 vCPUs (Intel Xeon).", "melt, quench and vibrations of the glass with PET-MAD, 6 runs (99 atoms): 1,450 to 2,124 s each on 4 vCPUs (AMD EPYC).", "r²SCAN relaxation of the glass in our DFT code, 6 runs (99 atoms): 302 to 860 s each on 16 vCPUs (Intel Xeon).", "levels of the glass in our DFT code, once with HSE06 and twice with dielectric-dependent PBE0, 6 runs (99 atoms): 347 to 723 s each on 16 vCPUs (Intel Xeon).", "melt and quench of the insulator on the channel with PET-MAD, 10 runs (282 atoms): 694 to 2,727 s each on 16 vCPUs (AMD EPYC, Intel Xeon).", "r²SCAN relaxation of the stack in our DFT code, 10 runs (372 atoms): 492 to 1,086 s each on 16 vCPUs (Intel Xeon)."]}